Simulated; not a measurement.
{"property": "migration barrier of a dopant or an impurity", "host": "Ga2O3", "host_structure": "β-phase", "guest": "Pd", "defect": "interstitial Pd", "charge": 2, "unpaired_electrons": 0, "choice_of_charge": "A rough first look in r²SCAN tried the charges +2, +1 and 0. This one was taken as the lowest of those over part of the gap. It needn't be the stable one at a given Fermi level.", "definition": "The highest point of the lowest path that was found on which the guest can travel without end in at least one direction, counted from the defect's lowest form (a form is a relaxed local minimum), at a fixed charge and spin. As for diffusion in equilibrium, the path needn't pass through that form, though a guest that starts there has to get out of it first. The guest may take a host atom's site while that atom stays beside it (within 3.3 Å for the lowest form, unless the path has a lower one, and about 4.5 Å on the way, or 0.3 Å more in the larger cell). It leaves out the energy to form the defect, and any trapping at others.", "method": "Plane-wave PAW DFT in our DFT code, on the host's r²SCAN lattice, with the supercell fixed and all atoms free. Forms were relaxed from many starts and joined by climbing-image elastic bands, in r²SCAN at 420 eV, in 90 sites with one mean-value k-point. The search then went on from its low forms and hops in 240 sites with one mean-value k-point. In all it took 165 relaxations and 144 bands in r²SCAN. r²SCAN's barrier is from single points on the deciding structures, at 520 eV with 2×2×2 k-points. HSE06's adds to each of those the change from r²SCAN to HSE06 in the 90-site cell, where both relaxed the forms and the bands. HSE06 had no search of its own. The barrier has no spin polarisation. Single points at 420 eV, with the searches' k-points, then tested the lowest form and the highest saddle against r²SCAN's triplet and, if that lay under 2.5 eV above, against a start with opposite spins. Warnings about magnetism can come from those. A charged cell has a uniform background, and no correction, which would nearly cancel in a barrier. There is no zero-point, thermal, spin–orbit or added dispersion term.", "known_errors": "Against measured barriers of interstitials, r²SCAN missed 13 in covalent semiconductors, mostly silicon, by 0.11 eV on average (at worst 0.75 too low); 5 of H, Li and He in TiO₂, SnO₂ and In₂O₃ by 0.42 eV on average (at worst 1.15 too low); and 10 loosely measured ones, most in nitrides, by 0.43 eV on average (at worst 1.15 too low). HSE06 did about as well. None was of a halogen or in HfO₂, ZrO₂ or Al₂O₃, and a measured barrier can include trapping or be along a harder direction. The search can miss a lower form or path. A second one, with other random starts and twice the effort, moved 3 of 97 barriers by over 0.1 eV. VASP, on the same structures, came within 0.02 eV of 18 r²SCAN barriers of closed-shell defects in hosts with a gap, on average, and 0.11 at worst.", "migration_barrier_eV": {"r2SCAN": 1.15, "HSE06": 1.14}, "r2SCAN_barrier_is_for_travel": "along [0 1 0]", "directions": {"about": "These are r²SCAN's as relaxed, and those by extent count from form A. Directions and planes are in the conventional cell, and stand for their equivalents, which together may span more dimensions than one path does. All but the lowest had a lighter search, and so are upper bounds.", "r2SCAN_barriers_by_extent_of_travel_eV": {"along [0 1 0]": 1.15, "within the (1 0 0) plane": 1.99, "in all three dimensions": 2.01}}, "path": {"about": "Structures and energies here are r²SCAN's as relaxed, before the final single points, and energies count from form A. A letter stands for all of a form's copies by symmetry, and a hop may be taken either way. Up to five of the lowest forms are listed, with those on the path. Other atoms than those named may lie well off their sites.", "forms": {"A": {"r2SCAN_energy_eV": 0.0, "is": "Pd between the sites. Nearest to the guest are 4 O at 1.95 to 2.10 Å."}, "B": {"r2SCAN_energy_eV": 0.17, "is": "Pd between the sites. Nearest to the guest are 2 O at 1.95 Å and 2 O at 2.17 Å."}, "C": {"r2SCAN_energy_eV": 0.26, "is": "Pd between the sites. Nearest to the guest are 4 O at 1.96 to 2.19 Å and 1 Ga at 2.37 Å."}, "D": {"r2SCAN_energy_eV": 0.52, "is": "Pd between the sites, with a displaced Ga atom 2.4 Å from it. Nearest to the guest are 2 O at 1.87 to 1.96 Å and 1 O at 2.34 Å."}, "E": {"r2SCAN_energy_eV": 0.59, "is": "Pd between the sites, with a displaced Ga atom 2.5 Å from it. Nearest to the guest are 2 O at 1.85 to 2.00 Å."}, "F": {"r2SCAN_energy_eV": 1.07, "is": "Pd between the sites. Nearest to the guest are 5 O at 1.97 to 2.33 Å and 1 Ga at 2.34 Å."}}, "hops": [{"hop": 1, "between": ["A", "B"], "largest_moves": "O by 0.6 Å, O by 0.6 Å, O by 0.5 Å and O by 0.5 Å", "r2SCAN_energies_along_it_eV": [0.0, 0.18, 0.31, 0.25, 0.17]}, {"hop": 2, "between": ["B", "F"], "largest_moves": "Pd by 1.2 Å and Ga by 1.1 Å", "r2SCAN_energies_along_it_eV": [0.17, 0.42, 0.61, 0.83, 1.15, 1.07], "is_the_highest": true, "its_moments_or_occupations_change_on_the_way": true}, {"hop": 3, "between": ["F", "D"], "largest_moves": "Pd by 1.2 Å", "r2SCAN_energies_along_it_eV": [1.07, 1.12, 0.94, 0.61, 0.52]}], "a_sequence_of_hops_that_repeats": [1, 2, 3, 3, 2, 1], "at_the_highest_saddle": "Nearest to the guest are 4 O at 1.99 to 2.21 Å, 1 Ga at 2.40 Å and 1 O at 2.44 Å."}, "r2SCAN_as_relaxed_by_sites_in_the_supercell_eV": {"90": 1.22, "240": 1.15, "90, for the larger cell's form and saddle": 1.22}, "structures": {"about": "The cells are the host's r²SCAN ones. The atoms are those within 4.5 Å of the guest, in Å from it, as r²SCAN relaxed them. The saddle needn't lie beside the lowest form.", "space_group": "C2/m (12)", "conventional_cell_ang": [[12.255, 0.0, 0.0], [0.0, 3.039, 0.0], [-1.386, 0.0, 5.64]], "supercell_ang": [[13.641, 0.0, -5.64], [-2.772, 9.117, 11.281], [-2.772, -9.117, 11.281]], "lowest_form": ["Pd 0.00 0.00 0.00", "O -1.63 0.89 0.57", "O 1.63 -0.89 -0.57", "O -1.00 -1.79 0.46", "O 1.00 1.79 -0.46", "Ga -1.89 0.83 -1.40", "Ga 1.89 -0.83 1.40", "O -0.40 0.77 -2.56", "O 0.40 -0.77 2.56", "Ga -1.74 -0.74 1.93", "Ga 1.74 0.74 -1.93", "Ga 1.68 2.20 1.23", "Ga -1.68 -2.20 -1.23", "O 2.76 0.75 1.55", "O -2.76 -0.75 -1.54", "O -0.29 -2.23 -2.46", "O 0.29 2.23 2.46", "Ga 1.63 -2.37 -1.82", "Ga -1.63 2.37 1.82", "O 1.75 -0.74 -3.19", "O -1.75 0.74 3.19", "O 3.56 0.77 -1.44", "O -3.56 -0.77 1.44", "O -2.74 2.40 -1.52", "O 2.74 -2.40 1.52", "Ga -0.18 -0.75 -3.90", "Ga 0.18 0.75 3.90", "O 1.20 -3.82 -0.63", "O -1.20 3.82 0.63", "O 1.75 2.29 -3.14", "O -1.75 -2.29 3.14", "Ga -1.66 3.84 -1.14", "Ga 1.66 -3.84 1.14", "O 3.53 -2.33 -1.49", "O -3.53 2.33 1.49", "O -0.31 3.76 -2.44", "O 0.30 -3.76 2.44", "Ga -0.21 2.26 -3.88", "Ga 0.21 -2.26 3.88"], "highest_saddle": ["Pd 0.00 0.00 0.00", "O 0.30 1.05 -1.66", "O 1.95 -0.40 0.09", "O -0.72 -1.65 1.26", "O -1.08 1.26 1.46", "Ga -1.30 -1.95 -0.55", "O -2.29 -0.37 -0.77", "Ga -2.28 1.27 0.09", "O 0.13 -1.94 -1.78", "Ga 2.19 1.25 -1.18", "Ga -1.21 -0.30 2.68", "Ga 2.21 -0.34 1.98", "Ga 2.11 -1.94 -1.16", "Ga 0.32 -0.35 -3.15", "O 1.72 2.68 0.09", "O 0.76 -0.29 3.17", "O 2.24 -0.40 -2.48", "O -2.30 2.80 -0.82", "O 1.67 -3.37 0.08", "O -3.08 -0.30 2.17", "O -1.61 -0.35 -3.44", "Ga 2.11 2.71 1.88", "Ga -1.16 2.79 2.61", "O 3.13 1.21 2.18", "O -2.26 -3.44 -0.73", "Ga 0.29 2.74 -3.15", "O 0.76 2.69 3.17", "O 4.00 1.19 -0.75", "O 3.14 -1.88 2.19", "O 2.20 2.73 -2.49", "Ga -1.09 -3.37 2.52", "O -1.30 1.20 3.98", "Ga -4.21 -0.41 -1.15", "Ga 2.12 -3.37 1.85", "O -4.23 1.21 0.15", "Ga -1.19 4.22 -0.43", "O 3.98 -1.89 -0.75", "O 0.63 1.20 -4.26", "O -1.29 -1.84 3.89"]}, "warnings_in_any_run_including_those_set_aside": {"cutoff_below_recommended": "The cutoff of 420 eV is below the recommended 500 eV.", "changed_orbitals": "An atom's p, d or f electrons moved to other orbitals or atoms between two SCF runs.", "neb_electronic_states": "The barrier may be based on energies from two different electronic states.", "neb_end_point": "The last end point has a residual force of 0.616 eV/Å, so the barrier from this end point is underestimated.", "barrier_in_doubt": "The path is highest at an end point, so it has no barrier, to the accuracy of force_tolerance.", "lost_moment": "An atom or the cell lost its initial magnetic moment."}, "run_times": ["a first look at one charge, with several r²SCAN relaxations side by side, in our DFT code (91 atoms): 408 s on 16 vCPUs (AMD EPYC).", "a stretch of the search, which is many r²SCAN relaxations and elastic bands, in our DFT code, 5 runs (91 to 241 atoms): 603 to 6,732 s each on 16 vCPUs (AMD EPYC).", "r²SCAN single point, in our DFT code, 2 runs (91 atoms): 22 to 27 s each on 16 vCPUs (AMD EPYC).", "r²SCAN single point, at the higher cutoff and on the finer mesh, in our DFT code, 6 runs (241 atoms): 270 to 359 s each on 16 vCPUs (AMD EPYC).", "relaxations in r²SCAN and then in HSE06, in our DFT code, 2 runs (91 atoms): 94 to 121 s each on 16 vCPUs (AMD EPYC).", "elastic bands in r²SCAN and then in HSE06, with their ends' relaxations, in our DFT code, 4 runs (91 atoms): 456 to 651 s each on 16 vCPUs (AMD EPYC).", "HSE06 single point, in our DFT code (91 atoms): 72 s on 16 vCPUs (AMD EPYC).", "r²SCAN single points that test a closed shell against spin-polarised states, in our DFT code (241 atoms): 666 s on 16 vCPUs (AMD EPYC).", "r²SCAN and HSE06 single points that test a closed shell against spin-polarised states, in our DFT code, 2 runs (91 atoms): 415 to 578 s each on 16 vCPUs (AMD EPYC)."]}